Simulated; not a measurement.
{"formula": "Ca3Mn2Si3O12", "space_group": "I4_1/a", "property": "dielectric response", "method": {"name": "r²SCAN+U (U = 1.7 eV on Mn) finite displacements for the vibrations and the Born charges, by forces and Berry phases, and PBEsol+U (U = 3.9 eV on Mn) perturbation theory for the electronic permittivity, at 0 K, in its magnetic order", "program": "dft", "known_error": "In our tests on magnetic insulators, nearly all with a U, PBEsol's electronic permittivity on its own structures was typically 17% above the measured one (17 crystals, whose mean errors ran from 5 to 40%), and in CrN, where it stood in as it does here, both permittivities were about 35% above those of one measured film."}, "notes": ["The indices and the reflectance, at normal incidence, hold well below the gap and above the vibrations, and the polarisability is by Clausius and Mossotti's relation. A single permittivity is a mean over directions, and the single index and the reflectance follow from the mean electronic permittivity. The principal indices are listed lowest first, and the birefringence is their spread.", "Tensors have x along a and y in the plane of a and b, and a Born tensor is that of the atom at its site's listed position, with a row for each direction of the field. An element's sites are numbered in the structure's order.", "The listed frequencies are harmonic, at Γ and transverse, with each degenerate set given once. Stability away from Γ wasn't calculated.", "The remaining notes are on the crystal's structure and ground state.", "In our tests on oxides, the gap in r²SCAN with a U missed measured ones by 0.5 eV on average, and was about as often too wide as too narrow.", "r²SCAN+U can choose the wrong magnetic order, or give one to a crystal that really has none.", "With a U, an order of the d orbitals can distort a crystal far more than it really does."], "caution": "Some of these results are doubtful; see the notes after them.", "values": {"static_permittivity": 10.3, "electronic_permittivity": 4.18, "ionic_permittivity": 6.16, "refractive_index": 2.04, "principal_refractive_indices": [2.029, 2.051, 2.051], "birefringence": 0.022, "reflectance_below_the_gap": 0.118, "electronic_polarisability_Å3_per_formula_unit": 27.0, "static_permittivity_tensor": [[10.4, 0, 0], [0, 10.4, 0], [0, 0, 10.1]], "electronic_permittivity_tensor": [[4.21, 0, 0], [0, 4.21, 0], [0, 0, 4.12]], "born_charges_e": [{"site": "Ca1", "mean": 2.4, "tensor": [[2.39, -0.12, 0], [-0.11, 2.36, 0], [0, 0, 2.46]]}, {"site": "Ca2", "mean": 2.39, "tensor": [[2.48, -0.05, 0.16], [0.08, 2.33, -0.11], [-0.19, -0.1, 2.36]]}, {"site": "Mn1", "mean": 3.29, "tensor": [[3.07, -0.23, 0.22], [0, 3.34, 0.21], [0.36, 0.16, 3.46]]}, {"site": "Mn2", "mean": 3.3, "tensor": [[3.49, 0.59, -0.05], [0.36, 3.35, 0.52], [-0.39, 0.09, 3.07]]}, {"site": "Si1", "mean": 3.69, "tensor": [[3.58, 0.73, 0], [-0.73, 3.58, 0], [0, 0, 3.89]]}, {"site": "Si2", "mean": 3.57, "tensor": [[3.39, -0.52, 0], [0.52, 3.39, 0], [0, 0, 3.93]]}, {"site": "Si3", "mean": 3.56, "tensor": [[3.91, -0.05, -0.07], [-0.44, 3.37, 0.59], [-0.25, -0.53, 3.39]]}, {"site": "O1", "mean": -2.03, "tensor": [[-1.89, -0.05, 0.53], [0.01, -1.45, -0.17], [0.69, 0.12, -2.75]]}, {"site": "O2", "mean": -2.05, "tensor": [[-1.97, 0.13, 0.39], [0.25, -1.7, -0.08], [0.56, -0.26, -2.47]]}, {"site": "O3", "mean": -2.05, "tensor": [[-1.58, -0.1, 0.11], [0.24, -2.77, -0.7], [0.09, -0.56, -1.8]]}, {"site": "O4", "mean": -2.05, "tensor": [[-1.5, -0.03, 0.11], [-0.2, -2.62, 0.66], [0.11, 0.37, -2.01]]}, {"site": "O5", "mean": -2.05, "tensor": [[-2.87, -0.85, 0.21], [-0.67, -1.81, 0.06], [0.03, 0.19, -1.48]]}, {"site": "O6", "mean": -2.03, "tensor": [[-2.39, 0.46, 0.26], [0.28, -2.02, -0.13], [-0.02, -0.06, -1.68]]}], "infrared_active_frequencies_cm-1": [131, 134, 135, 151, 152, 165, 182, 184, 189, 204, 207, 209, 231, 234, 238, 244, 247, 257, 277, 283, 289, 296, 305, 312, 314, 317, 327, 330, 334, 343, 344, 352, 369, 372, 376, 389, 409, 412, 432, 434, 442, 465, 476, 494, 496, 508, 529, 546, 570, 582, 592, 603, 629, 786, 789, 812, 814, 823, 840, 861, 867, 872, 876, 926, 956], "permittivity_that_each_adds": [0.17, 0.02, 0.02, 0.09, 0.06, 0.04, 0.26, 0.07, 0.1, 0.35, 0.08, 0.02, 0.0, 0.06, 0.05, 0.11, 0.04, 0.01, 0.05, 0.09, 0.03, 0.07, 0.18, 0.28, 0.05, 0.61, 0.03, 0.04, 0.01, 0.09, 0.03, 0.07, 0.44, 0.61, 0.01, 0.23, 0.0, 0.0, 0.05, 0.26, 0.05, 0.01, 0.01, 0.0, 0.0, 0.14, 0.06, 0.01, 0.01, 0.0, 0.0, 0.01, 0.0, 0.12, 0.2, 0.35, 0.04, 0.13, 0.02, 0.02, 0.02, 0.06, 0.01, 0.11, 0.01], "other_optical_frequencies_cm-1": [78, 137, 147, 154, 158, 164, 165, 166, 168, 169, 176, 177, 185, 188, 205, 207, 210, 214, 223, 232, 236, 237, 237, 239, 245, 253, 254, 260, 264, 270, 271, 274, 281, 290, 295, 297, 301, 306, 308, 313, 314, 324, 326, 329, 331, 337, 340, 340, 346, 355, 356, 361, 362, 367, 372, 382, 385, 389, 400, 412, 422, 434, 435, 438, 439, 444, 464, 465, 477, 477, 485, 487, 489, 493, 496, 522, 523, 542, 543, 546, 547, 560, 568, 569, 592, 595, 610, 761, 786, 788, 792, 803, 806, 806, 821, 830, 831, 840, 841, 857, 860, 866, 869, 873, 875, 906, 923, 936, 966, 988, 995], "highest_polar_longitudinal_frequency_cm-1": 977}, "structure": {"origin_choice": 2, "cell": {"a": 12.058, "c": 12.099}, "sites": [["Ca", "8e", 0, 0.25, 0.3726], ["Ca", "16f", 0.1251, 0.0025, 0.7502], ["Mn", "8c", 0, 0, 0], ["Mn", "8d", 0, 0, 0.5], ["Si", "4a", 0, 0.25, 0.125], ["Si", "4b", 0, 0.25, 0.625], ["Si", "16f", 0.1251, 0.4959, 0.7588], ["O", "16f", 0.0377, 0.4478, 0.8534], ["O", "16f", 0.0411, 0.0469, 0.3337], ["O", "16f", 0.0447, 0.1528, 0.0407], ["O", "16f", 0.0501, 0.3434, 0.5386], ["O", "16f", 0.1472, 0.0424, 0.5418], ["O", "16f", 0.1658, 0.4638, 0.0583]], "relaxed_in": "r²SCAN+U (U = 1.7 eV on Mn)", "starting_structure": "a calculated one from the Materials Project"}, "ground_state": {"method": "r²SCAN+U", "program": "dft", "energy_above_hull_meV_per_atom": 5, "magnetic_order": "antiferromagnetic"}, "notes_on_the_results": {"notes": ["Perturbation theory here doesn't take r²SCAN with spin, so the electronic permittivity is PBEsol+U's, on the same structure. HSE06 gave no electronic permittivity. One of its runs stopped before its end. So PBEsol stood in for HSE06, with a U of 3.9 eV on Mn. In our tests PBEsol+U's value was 8 to 34% above HSE06's in seven magnets, and 81% in one with a narrow gap, so it doesn't compare well with another crystal's in HSE06.", "Of the 6.16 that the ions add to the mean permittivity, 0.61 comes from the vibration at 372 cm⁻¹ (kinetic energy 59% O, 19% Mn and 15% Ca) and 0.61 from that at 317 cm⁻¹ (46% O, 35% Mn and 10% Ca). The lowest vibration that adds 0.1 or more is at 131 cm⁻¹ (52% Ca, 28% Mn and 15% O), and adds 0.17. The polar vibrations' mean frequency, weighted by what each adds and taken over inverse squares, is 281 cm⁻¹.", "The lowest optical vibration's kinetic energy is 66% O, 19% Si and 15% Ca, and the highest one's 57% O and 42% Si.", "With so narrow a gap the electronic permittivity can be far off.", "The structure's symmetry forbids piezoelectricity.", "For comparison, the crystal was relaxed again and calculated wholly in PBEsol, with a U of 3.9 eV on Mn. Its volume there is 0.3% smaller. Its gap on the k-mesh is then 1.29 eV. That gives a mean electronic permittivity of 4.19 and a static one of 10.6, with the lowest vibration at 86 cm⁻¹. That relaxation, and any run in PBEsol with phonons or Berry phases, count in this record's times, but not in its values.", "The remaining notes are on the crystal's structure and ground state.", "The crystal's relaxation began in space group Ia-3d with 80 atoms in the primitive cell, and didn't keep that symmetry."]}, "run_times": {"this_property": ["r²SCAN+U finite-difference Γ-point phonons with their ground state (80 atoms, 3×3×3 k-mesh, spin-polarised): 1.8 h on 16 vCPUs (AMD EPYC).", "r²SCAN+U single point with Berry-phase polarisation, 62 runs (80 atoms, 4×4×4 k-mesh, spin-polarised): 2.0 to 5.3 min each on 16 vCPUs, summing to 4.5 h.", "HSE06 single point, unfinished (80 atoms, 16 k-points, spin-polarised): 20 h on 16 vCPUs (AMD EPYC).", "PBEsol+U single point, 4 runs (80 atoms, spin-polarised): from 25 s (16 k-points) to 57 s (45 k-points) on 16 vCPUs (AMD EPYC), summing to 2.5 min.", "PBEsol+U search for the lowest filling of the orbitals (80 atoms, 4 k-points, spin-polarised, light settings): 58 s on 4 vCPUs (AMD EPYC).", "PBEsol+U single point with band energies, 4 runs (80 atoms, 45 k-points, spin-polarised): from 79 s (bands at 26 k-points) to 95 s (bands at 25 k-points) on 16 vCPUs (AMD EPYC), summing to 5.6 min.", "PBEsol+U DFPT permittivity and Born charges with their ground state (80 atoms, 3×3×3 k-mesh, further k-points of its own for the field's response, spin-polarised): 5.5 min on 16 vCPUs (AMD EPYC).", "PBEsol+U relaxation (80 atoms, 16 k-points, spin-polarised, 7 steps): 70 s on 16 vCPUs (AMD EPYC).", "PBEsol+U DFPT Γ-point phonons, permittivity and Born charges with their ground state (80 atoms, 3×3×3 k-mesh, further k-points of its own for the field's response, spin-polarised): 57 min on 16 vCPUs (AMD EPYC).", "Together these used 440 vCPU-hours."]}}